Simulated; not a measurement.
{"formula": "MgRu2Si2", "space_group": "I4/mmm", "property": "electric field gradients and quadrupole couplings", "method": {"name": "r²SCAN", "program": "dft", "known_error": "In our tests on 74 crystals, 83 quadrupole couplings of various elements lay typically 10% from the measured ones, and within 25% four times in five, though small ones can be far off."}, "notes": ["The gradients are for atoms at rest. Vzz is the tensor's principal value of largest size. A coupling is the size of eQVzz/h, for the isotope's tabulated quadrupole moment Q (Stone, IAEA, INDC(NDS)-0833, 2021)."], "caution": "Some of these results are doubtful; see the notes after them.", "values": {"sites": {"Mg": {"Vzz_1e21_V_per_m2": -1.62, "asymmetry": 0.0, "Vzz_axis": "along c (towards a neighbouring Si)", "isotope": "25Mg", "quadrupole_coupling_size_MHz": 7.78, "highest_NQR_line_MHz": 2.33}, "Ru": {"Vzz_1e21_V_per_m2": 8.72, "asymmetry": 0.0, "isotope": "101Ru", "quadrupole_coupling_size_MHz": 96.9, "highest_NQR_line_MHz": 29.1}, "Si": {"Vzz_1e21_V_per_m2": 0.26, "asymmetry": 0.0}}}, "structure": {"cell": {"a": 4.128, "c": 9.189}, "sites": [["Mg", "2a", 0, 0, 0], ["Ru", "4d", 0, 0.5, 0.25], ["Si", "4e", 0, 0, 0.3711]], "relaxed_in": "r²SCAN", "starting_structure": "a calculated one, made by putting other elements into a structure from the Materials Project or the Crystallography Open Database and relaxing it with the learned potential PET-OMat"}, "ground_state": {"method": "r²SCAN", "program": "dft", "energy_above_hull_meV_per_atom": 33, "magnetic_order": "none"}, "notes_on_the_results": {"notes": ["At Ru and Si, a coarser mesh of k-points may change the gradient by up to a quarter, or by 0.04 × 10²¹ V/m² where it is small."]}, "run_times": {"this_property": ["r²SCAN single point with electric field gradients, 2 runs (5 atoms): 19 s (3,087 k-points) and 27 s (4,800 k-points) on 4 vCPUs (Intel Xeon)."]}}